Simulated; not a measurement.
{"material": "amorphous Ge₁₀Si₅S₈₅", "nominal_atomic_percent": {"Ge": 10.0, "S": 85.0, "Si": 5.0}, "how_its_cells_were_made": "A learned potential (a NEP) cooled 6 melts of about 100 atoms (starting temperature 1200 K) at 0.7 K/ps, under 0.3 GPa, and another, PET-MAD, annealed them. VASP, in r²SCAN+rVV10 without spin, then relaxed each glass's atoms and volume at 0 K. The melts were cooled under a load, which was chosen to bring six trial glasses near their measured densities. So fast a quench leaves more disorder than a real glass has, and the composition may really crystallise or unmix.", "cell": "Number 5 of 6. One cell's values scatter about the glass's.", "atoms_in_the_cell": {"Ge": 10, "S": 85, "Si": 5}, "structure": {"method": "A learned potential's quench, last relaxed in r²SCAN+rVV10 by our DFT code.", "cubic_cell_side_angstrom": 13.927, "positions_angstrom": {"Ge": [[10.84, 5.9, 8.58], [3.51, 6.13, 9.7], [12.26, 11.14, 0.95], [2.53, 2.1, 13.51], [9.94, 11.76, 5.22], [8.46, 6.64, 6.37], [9.7, 13.28, 13.88], [6.97, 9.71, 5.99], [2.81, 5.24, 0.84], [1.22, 9.11, 5.59]], "S": [[9.2, 5.27, 13.42], [10.47, 7.51, 5.88], [1.84, 7.33, 3.21], [8.78, 5.17, 8.04], [12.6, 3.16, 9.0], [10.9, 3.69, 4.43], [1.09, 10.9, 4.3], [10.91, 0.17, 12.19], [3.78, 3.93, 13.23], [13.85, 2.15, 4.12], [9.58, 1.59, 8.85], [3.78, 0.98, 1.07], [12.36, 9.41, 2.37], [3.59, 8.38, 9.6], [11.28, 5.96, 10.79], [0.71, 8.98, 7.75], [7.31, 2.68, 5.57], [0.39, 10.47, 11.86], [0.31, 7.33, 4.61], [13.79, 11.79, 10.34], [5.01, 0.19, 6.13], [5.79, 0.02, 9.49], [12.95, 3.95, 3.98], [3.29, 11.58, 1.5], [0.16, 11.53, 13.6], [3.93, 7.21, 0.78], [10.83, 2.78, 9.96], [2.76, 8.05, 13.2], [9.96, 4.36, 2.74], [2.45, 13.42, 1.71], [6.87, 7.91, 7.28], [8.02, 12.32, 11.39], [5.69, 3.94, 5.9], [3.33, 6.11, 3.91], [8.84, 10.69, 6.81], [9.9, 0.09, 5.17], [7.53, 3.42, 11.45], [6.92, 0.27, 3.26], [3.82, 12.58, 11.8], [0.73, 2.16, 6.06], [0.44, 6.16, 9.66], [6.12, 11.16, 3.19], [4.07, 11.22, 3.4], [0.01, 0.5, 7.05], [13.44, 2.88, 12.69], [5.67, 5.65, 9.96], [10.01, 0.73, 1.67], [6.68, 9.26, 3.79], [4.87, 10.97, 11.35], [7.52, 4.11, 13.46], [11.02, 7.99, 7.82], [12.96, 7.19, 10.69], [9.35, 6.29, 3.16], [5.78, 3.62, 10.49], [0.69, 5.79, 0.2], [1.87, 5.24, 10.93], [1.99, 1.32, 11.44], [6.47, 12.81, 6.74], [12.78, 12.7, 2.5], [9.22, 11.49, 3.15], [3.5, 2.54, 8.1], [10.43, 13.63, 8.8], [12.24, 4.51, 7.48], [2.63, 13.05, 8.63], [2.82, 5.89, 7.58], [0.53, 2.51, 0.54], [4.99, 0.41, 11.35], [3.41, 8.75, 5.88], [8.21, 8.11, 11.88], [10.2, 11.1, 0.1], [10.65, 10.79, 10.57], [0.92, 7.85, 0.12], [1.47, 13.0, 6.9], [5.36, 11.04, 6.8], [5.81, 10.09, 13.11], [3.89, 2.99, 6.09], [7.66, 6.1, 4.33], [3.0, 4.32, 2.88], [6.17, 8.29, 12.25], [12.29, 10.88, 9.3], [8.84, 7.28, 13.67], [12.01, 11.02, 5.6], [7.63, 13.44, 13.09], [7.37, 2.28, 3.55], [13.86, 1.14, 11.72]], "Si": [[10.01, 12.83, 10.74], [9.0, 13.62, 3.28], [4.2, 0.49, 8.09], [12.97, 10.96, 3.71], [2.64, 8.01, 7.74]]}}, "density": {"method": "The volume that VASP's r²SCAN+rVV10 gave after the learned potential's quench.", "known_error": "It was about 4% under the measured density in 32 chalcogenide glasses and films.", "g_per_cm3": 2.21}, "thermal_conductivity": {"method": "Calculated by the harmonic theory of Allen and Feldman, in r²SCAN+rVV10 without spin, by our plane-wave PAW DFT code. That relaxed the cell's atoms again at its volume, to 0.003 eV/Å, and found its force constants by perturbation theory, at 300 eV and Γ. They were interpolated to 4×4×4 wavevectors, with the long-ranged forces of the Born charges. A mode's diffusivity sums its couplings to the others by the heat flux, and we gave that sum's delta function a Gaussian's standard deviation of 0.68 meV, which is four spacings of the lower half of the modes. The modes have Bose–Einstein statistics, and the structure is frozen at every temperature. Anharmonicity, the long free paths of sound waves, any electrons' heat and a film's interfaces are left out.", "known_error": "It usually reads low, and it failed its check on changes. For about 35 chalcogenide glasses and films at room temperature, it gave a median of about 0.75 of the measured value, and 0.6 to 1.15 for eight in ten. Most bulk selenides read about 0.7, as did Ge₂Sb₂Te₅, the best-measured film, while one laboratory's films and two Te-rich glasses mostly read high. It followed the changes among bulk Ge–Ga–Se glasses, but among like tellurides it did worse than assuming none. Other temperatures are unchecked, and many such glasses soften or crystallise below 600 K.", "at_300_k_w_per_m_k": 0.167, "along_x_y_and_z_at_300_k_w_per_m_k": [0.17, 0.175, 0.157], "by_temperature_w_per_m_k": {"100 K": 0.14, "150 K": 0.154, "200 K": 0.161, "250 K": 0.165, "300 K": 0.167, "400 K": 0.17, "500 K": 0.171, "600 K": 0.172}}, "dielectric_response": {"method": "Perturbation theory in r²SCAN+rVV10 by our DFT code, on one shifted k-point, with the ions' part from the harmonic modes at Γ. One soft mode can dominate that part in a cell.", "known_error": "These weren't checked against measurements, and defect levels in a quenched cell's gap can inflate them. In 99 chalcogenide cells the electronic constant was a median 6% above that of a method in VASP, and the static one 9%.", "electronic_dielectric_constant": 4.47, "static_dielectric_constant": 5.31, "mean_born_charges_e": {"Ge": 2.38, "S": -0.42, "Si": 2.41}}, "run_times": ["r²SCAN+rVV10 relaxation, perturbation theory with a field and Allen–Feldman sums in our DFT code (100 atoms): 559 s on 16 vCPUs (AMD EPYC)."]}